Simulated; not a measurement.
{"formula": "SrAu4", "space_group": "C2/m", "property": "relaxed structure and formation energy", "method": {"name": "r²SCAN", "program": "our DFT code", "known_error": "On alloys and other crystals with few anions or none in our tests, it missed measured formation enthalpies by 0.05 eV per atom and volumes by 1.5% on average. Its competing phases and elements may have used any of our builds. Put on one zero, their energies agreed within 0.13 meV per atom in nine of ten, but about one magnetic run in fifty ended in another state."}, "notes": ["A learned potential took the relaxation's first steps, and DFT finished it. No distortion of lower symmetry was looked for, except any that an order of spins or orbitals brings, so the crystal may be unstable against one.", "The values with spin–orbit coupling rest on a further run, with no atom moved. All the others leave it out. In our tests on six compounds, our DFT code and VASP differed by 0.01 eV per atom on average in the coupling's effect on the formation energy.", "The hull is built from a list of measured and predicted phases of these elements, in the same method. Most of those were relaxed by a learned potential and then loosely by DFT, which in a few left the potential's cell as it was.", "In our tests the cohesive energies of 22 transition metals missed by 0.4 eV per atom on average, and a compound carries its elements' errors in proportion.", "The states at the Fermi level are averaged over about 0.1 eV.", "The formation energy is relative to fcc Sr (ferromagnetic in r²SCAN, unlike the real metal; the moments lower that metal by about 8 meV per Sr atom) and fcc Au."], "structure": {"cell": {"a": 5.183, "b": 8.878, "c": 5.235, "beta": 112.56}, "sites": [["Sr", "2a", 0, 0, 0], ["Au", "8j", 0.1043, 0.3408, 0.2847]], "relaxed_in": "r²SCAN", "before_relaxation": {"source": "a calculated one from the Alexandria database", "space_group": "C2/m", "cell": {"a": 5.217, "b": 8.985, "c": 5.292, "beta": 112.42}, "sites": [["Sr", "2a", 0, 0, 0], ["Au", "8j", 0.1071, 0.3414, 0.2854]]}}, "values": {"formation_energy_eV_per_atom": -0.488, "energy_above_hull_meV_per_atom": 57, "cohesive_energy_eV_per_atom": 3.58, "band_gap_eV": 0.0, "states_at_fermi_level_per_eV_per_atom": 0.29, "unenhanced_sommerfeld_coefficient_mJ_per_K2_per_mol_of_atoms": 0.69, "density_g_per_cm3": 13.07, "volume_Å3_per_atom": 22.24, "magnetic_order": "none", "formation_energy_with_spin_orbit_eV_per_atom": -0.475, "band_gap_with_spin_orbit_eV": 0.0, "states_at_fermi_level_with_spin_orbit_per_eV_per_atom": 0.3, "dimensions_of_bonding": 3, "is_polar": false, "nearest_neighbours_Å": {"Au–Au": 2.71, "Sr–Au": 3.23}, "neighbours": {"Sr": "16 Au (12 at 3.23 to 3.32 and 4 at 3.79 Å)", "Au": "6 Au at 2.71 to 3.05 Å and 4 Sr (3 at 3.23 to 3.32 and 1 at 3.79 Å)"}, "lowest_mixture_of_other_formulas": [{"formula": "SrAu5", "space_group": "P6/mmm", "share_of_atoms": 0.8, "formation_energy_eV_per_atom": -0.482, "structure_is_from": "the Materials Project"}, {"formula": "SrAu2", "space_group": "Imma", "share_of_atoms": 0.2, "formation_energy_eV_per_atom": -0.793, "structure_is_from": "the Materials Project"}], "energy_above_that_mixture_meV_per_atom": 57}, "notes_on_the_results": {"notes": ["Another structure of this formula, one built by analogy with a form of YbAu₄, in space group I4/mmm, lies 4 meV per atom above the crystal, which counts as a tie, and its volume is about 2% smaller.", "The relaxed crystal is itself among the listed phases, one from Alexandria.", "No lower state came from starting with parallel spins."]}, "run_times": {"relaxation_and_ground_state": ["The learned potential PET-MAD, first guess at the structure, which DFT may not use (5 atoms): 14 s on 4 vCPUs (AMD EPYC).", "Our DFT code, r²SCAN single point, 5 runs (5 atoms): from 7 s (288 k-points, light settings) to 21 s (768 k-points) on 4 vCPUs, summing to 73 s.", "Our DFT code, r²SCAN relaxation, 2 runs (5 atoms): 12 s (360 k-points, 6 steps) and 13 s (768 k-points, 4 steps) on 16 vCPUs (AMD EPYC).", "Our DFT code, r²SCAN single point with band energies (5 atoms, 448 k-points, bands at 583 k-points): 9 s on 16 vCPUs (AMD EPYC).", "Our DFT code, r²SCAN single point with density of states (5 atoms, 180 k-points, 1,440-point k-mesh for the density of states): 7 s on 16 vCPUs (AMD EPYC).", "Our DFT code, r²SCAN+SOC single point with density of states (5 atoms, 180 k-points, 1,440-point k-mesh for the density of states): 24 s on 16 vCPUs (AMD EPYC).", "Together these used 23 vCPU-minutes."]}}